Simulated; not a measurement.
{"formula": "Ni2PdS4", "space_group": "Fd-3m", "property": "magnetic moments under pressure", "method": {"name": "r²SCAN, from cells of slightly less and more volume with the shape and atoms relaxed, at 0 K", "program": "dft", "known_error": "In our tests of r²SCAN on three strongly magnetic metals, the net moment's fall with pressure was within 12% of the measured one in two of them, but three times too small in YFe₂, and in 29 crystals whose d ln m/d ln V was 1 or more, another meta-GGA found no magnetic order in half, and typically differed by a factor of two in the rest."}, "caution": "The crystal's structure or ground state is in some doubt; see the notes after the results.", "structure": {"origin_choice": 2, "cell": {"a": 9.632}, "sites": [["Ni", "16c", 0, 0, 0], ["Pd", "8b", 0.375, 0.375, 0.375], ["S", "32e", 0.2359, 0.2359, 0.2359]], "relaxed_in": "r²SCAN", "starting_structure": "a calculated one from the Alexandria database"}, "values": {"log_moment_slope_with_log_volume": 8.14, "hydrostatic_bulk_modulus_GPa": 120}, "ground_state": {"method": "r²SCAN", "program": "dft", "energy_above_hull_meV_per_atom": 49, "magnetic_order": "ferromagnetic", "kind_of_order_is_decided_in_this_method": false}, "notes_on_the_results": {"notes": ["With 2% less and more volume (steps of 0.02 in ln V), and the shape and atoms relaxed, in the same magnetic order, the pressure changes by +2.51 and −2.27 GPa, which is a bulk modulus of 120 GPa.", "The integral of the spin density's size, which is 0.07 μB per atom, changes by −13.38% when squeezed and by +19.17% when stretched, so d ln m/d ln V is 8.14. The net moment changes by −0.019 and +0.028 μB per formula unit.", "The remaining notes are on the crystal's structure and ground state.", "The magnetic order is undecided, since the lowest states are too close to rank with confidence. DFT often gives a metal weak moments that the real one lacks, so this one's may not be real."]}, "run_times": {"this_property": ["r²SCAN relaxation in a fixed cell, 3 runs (14 atoms, 432 k-points, spin-polarised): from 12 s (2 steps) to 15 s (3 steps) on 16 vCPUs (AMD EPYC), summing to 42 s."]}}